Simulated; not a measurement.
{"formula": "Na5Cu3(PO4)4", "space_group": "P-1", "property": "Bader charges", "method": {"name": "r²SCAN, with Bader's analysis of the density", "program": "our DFT code", "known_error": "In our tests on over 100 crystals, our DFT code's and VASP's mean charges of an element differed by 0.01 e in the median, and by about 0.3 e at most, in perchlorates, where our DFT code's match a calculation with all the electrons."}, "notes": ["Sites are numbered by element in the order of the structure's list, and are given only where an element's atoms differ by 0.05 e or more.", "A Bader charge is not an oxidation state: in a salt it's usually smaller, and in an alloy it also counts how the atoms share the space.", "Our own script averages the atoms' charges, and gives any maximum of the density on a bond between two like atoms of a non-metal or metalloid to those atoms.", "Electrons between the atoms, as in an electride, count as an atom's unless the density has a maximum there.", "The remaining notes are on the crystal's structure and ground state.", "Without a U, r²SCAN can turn an insulating oxide or halide with moments into a metal.", "r²SCAN can give a metal moments that are too large, or that the real one lacks, and can choose the wrong order."], "caution": "The crystal's structure or ground state is in some doubt; see the notes after the results.", "values": {"mean_charges_e": {"Na": 0.89, "Cu": 1.34, "P": 3.85, "O": -1.49}, "charges_of_unlike_sites_e": {"Cu1": 1.26, "Cu2": 1.39, "O1": -1.46, "O2": -1.49, "O3": -1.5, "O4": -1.59, "O5": -1.48, "O6": -1.45, "O7": -1.53, "O8": -1.46}, "mean_basin_volumes_Å3": {"Na": 8.5, "Cu": 9.9, "P": 2.8, "O": 15.4}}, "structure": {"cell": {"a": 4.885, "b": 8.62, "c": 9.262, "alpha": 62.64, "beta": 91.59, "gamma": 74.99}, "sites": [["Na", "1a", 0, 0, 0], ["Na", "2i", 0.3, 0.4593, 0.2642], ["Na", "2i", 0.3327, 0.3497, 0.6414], ["Cu", "1f", 0.5, 0, 0.5], ["Cu", "2i", 0.1536, 0.7558, 0.8003], ["P", "2i", 0.069, 0.8184, 0.4339], ["P", "2i", 0.2809, 0.3145, 0.971], ["O", "2i", 0.0296, 0.7006, 0.0118], ["O", "2i", 0.0281, 0.9882, 0.2657], ["O", "2i", 0.2207, 0.197, 0.5048], ["O", "2i", 0.2077, 0.6455, 0.4226], ["O", "2i", 0.2414, 0.5131, 0.8254], ["O", "2i", 0.2547, 0.8343, 0.5653], ["O", "2i", 0.4513, 0.1872, 0.9142], ["O", "2i", 0.4158, 0.2816, 0.139]], "relaxed_in": "r²SCAN", "starting_structure": "a calculated one from the Materials Project"}, "ground_state": {"method": "r²SCAN", "program": "our DFT code", "energy_above_hull_meV_per_atom": 22, "magnetic_order": "ferrimagnetic", "kind_of_order_is_decided_in_this_method": false}, "notes_on_the_results": {"notes": ["The remaining notes are on the crystal's structure and ground state.", "The magnetic order is undecided, since the lowest states are too close to rank with confidence.", "The ground state's Fermi level lies about 0.4 eV below a gap of about 0.7 eV, with 1 hole between them for every 28 atoms."]}, "run_times": {"this_property": ["Our DFT code, r²SCAN single point with Bader charges (28 atoms, 336 k-points, spin-polarised): 3.7 min on 16 vCPUs (Intel Xeon)."]}}